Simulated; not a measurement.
{"formula": "K2BeS2", "space_group": "Ibam", "property": "relaxed structure and formation energy", "method": {"name": "r²SCAN", "program": "dft", "known_error": "On compounds other than oxides and halides in our tests, it missed measured formation enthalpies by 0.06 eV per atom and volumes by 1.6% on average. Its competing phases and elements may have used any of our builds. Put on one zero, their energies agreed within 0.13 meV per atom in nine of ten, but about one magnetic run in fifty ended in another state."}, "notes": ["A learned potential took the relaxation's first steps, and DFT finished it. No distortion of lower symmetry was looked for, except any that an order of spins or orbitals brings, so the crystal may be unstable against one.", "The hull is built from a list of measured and predicted phases of these elements, in the same method. Most of those were relaxed by a learned potential and then loosely by DFT, which in a few left the potential's cell as it was.", "The formation energy is relative to bcc K, hcp Be and orthorhombic S₈.", "Our list of phases has no other structure of this formula, so none was compared.", "The gap in r²SCAN is typically 20 to 30% too narrow, by our tests."], "values": {"formation_energy_eV_per_atom": -1.336, "energy_above_hull_meV_per_atom": 0, "cohesive_energy_eV_per_atom": 3.62, "band_gap_eV": 3.84, "gap_is_direct": false, "least_direct_gap_eV": 4.05, "density_g_per_cm3": 2.14, "volume_Å3_per_atom": 23.52, "magnetic_order": "none", "dimensions_of_bonding": 3, "is_polar": false, "nearest_neighbours_Å": {"Be–S": 2.17, "K–S": 3.14}, "neighbours": {"K": "6 S at 3.14 to 3.35 Å and 2 Be at 3.18 Å", "Be": "4 S at 2.17 Å [BeS₄ tetrahedron, angles 97 to 118°]", "S": "2 Be at 2.17 Å (83° apart) and 6 K at 3.14 to 3.35 Å"}, "shortest_distances_of_other_pairs_Å": {"Be–Be": 2.88, "K–K": 3.63}, "lowest_mixture_of_other_formulas": [{"formula": "K2Be3S4", "space_group": "Ibam", "share_of_atoms": 0.6, "formation_energy_eV_per_atom": -1.311, "structure_is_from": "our own calculations"}, {"formula": "K2S", "space_group": "Fm-3m", "share_of_atoms": 0.4, "formation_energy_eV_per_atom": -1.264, "structure_is_from": "the Materials Project"}], "energy_above_that_mixture_meV_per_atom": -44}, "structure": {"cell": {"a": 6.559, "b": 12.436, "c": 5.769}, "sites": [["K", "8j", 0.1683, 0.3538, 0], ["Be", "4a", 0, 0, 0.25], ["S", "8j", 0.1701, 0.0943, 0]], "relaxed_in": "r²SCAN", "before_relaxation": {"source": "a calculated one, made by putting other elements into a structure from the Materials Project or the Crystallography Open Database and relaxing it with the learned potential PET-OMat", "space_group": "Ibam", "cell": {"a": 6.657, "b": 12.496, "c": 5.799}, "sites": [["K", "8j", 0.1712, 0.3541, 0], ["Be", "4a", 0, 0, 0.25], ["S", "8j", 0.1682, 0.0937, 0]]}}, "notes_on_the_results": {"notes": ["Through its 4 S, Be shares edges with 2 Be. That count leaves out K.", "The relaxed crystal is itself among the listed phases, one built by analogy with a form of K₂ZnS₂.", "No moments survive from a start with parallel spins.", "The band gap is indirect, from the zone-boundary point k = (0, 1, 0) to Γ. The least direct gap lies at Γ. Here k is in the reciprocal axes of the conventional cell."]}, "run_times": {"relaxation_and_ground_state": ["r²SCAN single point, 2 runs (10 atoms): 13 s (48 k-points, spin-polarised) and 16 s (160 k-points) on 4 vCPUs (Intel Xeon).", "r²SCAN relaxation (10 atoms, 48 k-points, 5 steps): 13 s on 4 vCPUs (Intel Xeon).", "r²SCAN single point with band energies, 2 runs (10 atoms, 48 k-points): 10 s (bands at 8 k-points) and 21 s (bands at 62 k-points) on 4 vCPUs (Intel Xeon).", "Together these used 4.9 vCPU-minutes."]}}